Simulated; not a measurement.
{"formula": "CuMg2GaSe4", "space_group": "I-42m", "property": "phonon spectrum", "method": {"name": "harmonic phonons by finite displacements in r²SCAN", "program": "The DFT code for the forces and phonopy 4.13 for the interpolation, with our own scripts for the force constants and sums", "known_error": "In our tests of r²SCAN on insulators without moments, the highest optical frequency at Γ, without any longitudinal shift, was typically 1.3% from the measured one (91 crystals) and the entropy at 298 K 1.2% (62), with nine in ten within about 6 and 4%, but one soft polar mode was 30% too low."}, "notes": ["The force constants are from frozen waves at 4 distinct wavevectors, on a superlattice that is at least 11 Å across.", "The LO–TO splitting is from Born charges and ε∞ found by perturbation theory with r²SCAN.", "The optical frequencies at Γ are without the shift of the longitudinal modes.", "The sums over the modes are given whether or not the crystal survives to each temperature, and leave out anharmonicity and thermal expansion.", "An instability between the calculated wavevectors could be missed, as could a weak one to a uniform strain.", "The Debye temperature is that of a Debye spectrum with the same mean frequency, and can lie far from the usual one, which rests on the sound waves.", "The dispersion's lines are in the reciprocal axes of the conventional cell, and run from Γ up to the wave that doubles the primitive cell. A point with * is interpolated, which is least sure for the lowest branches, and can make a real mode imaginary. At ζ = 0 the longitudinal modes have their shift for that direction.", "Wavevectors q are in the reciprocal axes of the conventional cell.", "The remaining notes are on the crystal's structure and ground state.", "r²SCAN puts Cu's and Ag's filled d levels too high, so such a compound's gap is typically 0.6 to 1.1 eV too narrow, and can close."], "values": {"has_imaginary_modes": false, "highest_frequency_cm-1": 342, "optical_frequencies_at_gamma_cm-1": [68, 68, 76, 103, 105, 105, 157, 157, 160, 166, 167, 193, 232, 232, 232, 282, 282, 288, 288, 289, 304], "highest_longitudinal_frequency_at_gamma_cm-1": 342, "frequencies_at_zone_boundary_cm-1": {"q = (0, 0, 1)": [49, 49, 67, 71, 71, 79, 83, 83, 104, 134, 158, 158, 164, 183, 184, 234, 234, 248, 279, 279, 285, 303, 303, 342], "q = (1/2, 1/2, 0)": [50, 55, 55, 57, 59, 70, 82, 100, 137, 148, 150, 157, 164, 184, 185, 236, 237, 238, 279, 282, 294, 296, 302, 305], "q = (1/2, 0, 1/2)": [54, 57, 71, 71, 74, 81, 104, 105, 124, 128, 144, 150, 170, 175, 183, 225, 242, 244, 284, 284, 291, 291, 304, 306]}, "dispersion_cm-1": {"(ζ, 0, 0)": {"ζ = 0": [0, 0, 0, 68, 68, 76, 103, 105, 105, 157, 159, 160, 166, 167, 193, 232, 232, 242, 282, 288, 288, 289, 304, 312], "ζ = 1/4*": [33, 39, 55, 69, 73, 80, 91, 102, 112, 143, 152, 161, 171, 173, 188, 227, 237, 244, 281, 287, 289, 293, 299, 310], "ζ = 1/2*": [54, 64, 64, 65, 81, 82, 98, 107, 119, 135, 141, 151, 170, 175, 183, 225, 241, 244, 284, 287, 292, 292, 298, 307], "ζ = 3/4*": [56, 59, 63, 70, 79, 79, 87, 92, 120, 133, 150, 152, 170, 173, 183, 232, 239, 243, 283, 284, 287, 296, 304, 325], "ζ = 1": [49, 49, 67, 71, 71, 79, 83, 83, 104, 134, 158, 158, 164, 183, 184, 234, 234, 248, 279, 279, 285, 303, 303, 342]}, "(ζ, ζ, 0)": {"ζ = 0": [0, 0, 0, 68, 68, 76, 103, 105, 105, 157, 159, 160, 166, 167, 193, 232, 232, 242, 282, 288, 288, 289, 304, 312], "ζ = 1/8*": [20, 28, 44, 68, 71, 79, 93, 105, 109, 149, 152, 165, 169, 171, 190, 230, 234, 243, 282, 286, 290, 291, 301, 311], "ζ = 1/4*": [37, 51, 65, 67, 78, 82, 84, 99, 109, 142, 148, 165, 173, 175, 185, 229, 236, 244, 281, 287, 290, 295, 297, 308], "ζ = 3/8*": [48, 57, 59, 61, 73, 76, 77, 98, 123, 147, 148, 161, 168, 181, 185, 232, 237, 241, 280, 285, 293, 295, 300, 305], "ζ = 1/2": [50, 55, 55, 57, 59, 70, 82, 100, 137, 148, 150, 157, 164, 184, 185, 236, 237, 238, 279, 282, 294, 296, 302, 305]}, "(0, 0, ζ)": {"ζ = 0": [0, 0, 0, 68, 68, 76, 103, 105, 105, 157, 157, 164, 166, 167, 193, 232, 232, 242, 282, 282, 288, 288, 289, 342], "ζ = 1/4*": [17, 17, 31, 69, 69, 75, 99, 102, 102, 157, 157, 162, 167, 169, 191, 233, 233, 243, 281, 281, 289, 291, 291, 342], "ζ = 1/2*": [33, 33, 60, 70, 70, 75, 91, 95, 95, 155, 157, 157, 166, 175, 187, 233, 233, 245, 280, 280, 287, 296, 296, 342], "ζ = 3/4*": [44, 44, 68, 71, 71, 82, 87, 87, 90, 144, 158, 158, 164, 181, 185, 234, 234, 247, 279, 279, 286, 301, 301, 342], "ζ = 1": [49, 49, 67, 71, 71, 79, 83, 83, 104, 134, 158, 158, 164, 183, 184, 234, 234, 248, 279, 279, 285, 303, 303, 342]}}, "density_of_states": {"bin_width_cm-1": 20, "percent_of_modes": [0, 1, 8, 15, 8, 4, 4, 10, 9, 4, 0, 8, 5, 1, 18, 5, 1, 0]}, "mean_frequency_cm-1": 172, "mean_frequency_by_element_cm-1": {"Cu": 105, "Mg": 254, "Ga": 173, "Se": 148}, "debye_temperature_of_the_mean_frequency_K": 331, "widest_gap_cm-1": 32, "branch_groups": [{"branches": 15, "range_cm-1": [0, 193], "kinetic_energy_percent": {"Se": 63, "Cu": 20}}, {"branches": 3, "range_cm-1": [225, 248], "kinetic_energy_percent": {"Ga": 53, "Se": 46}}, {"branches": 6, "range_cm-1": [279, 342], "kinetic_energy_percent": {"Mg": 79, "Se": 19}}], "zero_point_energy_meV_per_atom": 32.1, "vibrational_free_energy_meV_per_atom": {"50 K": 31, "100 K": 27, "200 K": 7, "298 K": -24, "600 K": -161, "1000 K": -402}, "vibrational_entropy_J_per_K_mol_atoms": {"50 K": 4.6, "100 K": 12.6, "200 K": 25.6, "298 K": 34.5, "600 K": 51.3, "1000 K": 63.9}, "isochoric_heat_capacity_J_per_K_mol_atoms": {"50 K": 7.9, "100 K": 15.4, "200 K": 21.5, "298 K": 23.2, "600 K": 24.5, "1000 K": 24.8}, "isochoric_specific_heat_at_298_K_J_per_g_K": 0.374, "mean_on_site_force_constant_N_per_m": {"Cu": 49, "Mg": 102, "Ga": 150, "Se": 128}, "rms_displacement_along_one_axis_at_298_K_Å": {"Cu": 0.141, "Mg": 0.118, "Ga": 0.105, "Se": 0.105}, "rms_displacement_along_one_axis_at_0_K_Å": {"Cu": 0.056, "Mg": 0.06, "Ga": 0.045, "Se": 0.044}, "rms_displacement_by_axis_at_298_K_Å": {"Cu": {"c": 0.149, "perpendicular to c": 0.138}, "Mg": {"c": 0.117, "perpendicular to c": 0.119}, "Ga": {"c": 0.103, "perpendicular to c": 0.105}, "Se": {"c": 0.104, "perpendicular to c": 0.106}}}, "structure": {"cell": {"a": 5.779, "c": 11.509}, "sites": [["Cu", "2a", 0, 0, 0], ["Mg", "4d", 0, 0.5, 0.25], ["Ga", "2b", 0, 0, 0.5], ["Se", "8i", 0.2481, 0.2481, 0.3837]], "relaxed_in": "r²SCAN", "starting_structure": "a calculated one, made by putting other elements into a structure from the Materials Project or the Crystallography Open Database and relaxing it with the learned potential PET-OMat"}, "ground_state": {"method": "r²SCAN", "program": "dft", "energy_above_hull_meV_per_atom": 30, "magnetic_order": "none"}, "notes_on_the_results": {"notes": ["The zone's boundary is listed only where a wave doubles the cell. The softest mode there has 50% of its kinetic energy on Se, 31% on Cu and 16% on Ga, and moves the atoms mostly perpendicular to c. Cu moves furthest."]}, "run_times": {"this_property": ["r²SCAN single point, 11 runs (8 atoms, 128 k-points): 16 to 30 s each on 4 vCPUs (AMD EPYC), summing to 4.8 min.", "r²SCAN single point, 24 runs (16 atoms, 64 k-points): 16 to 43 s each on 16 vCPUs, summing to 8.5 min.", "r²SCAN DFPT permittivity and Born charges with their ground state (8 atoms, 147 k-points, further k-points of its own for the field's response): 74 s on 4 vCPUs (AMD EPYC 9R45).", "phonopy, phonon spectrum and thermal properties from given force constants (8 atoms): 2 s on 4 vCPUs (Intel Xeon).", "phonopy, phonon density of states from given force constants (8 atoms): 2 s on 4 vCPUs (Intel Xeon).", "phonopy, phonon dispersion from given force constants (8 atoms): 1 s on 4 vCPUs (Intel Xeon).", "Together these used 2.7 vCPU-hours."]}}